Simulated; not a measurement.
{"formula": "MgAg5", "space_group": "Amm2", "property": "relaxed structure and formation energy", "method": {"name": "r²SCAN", "program": "dft", "known_error": "On alloys and other crystals with few anions or none in our tests, it missed measured formation enthalpies by 0.05 eV per atom and volumes by 1.5% on average. Its competing phases and elements may have used any of our builds. Put on one zero, their energies agreed within 0.13 meV per atom in nine of ten, but about one magnetic run in fifty ended in another state."}, "notes": ["A learned potential took the relaxation's first steps, and DFT finished it. No distortion of lower symmetry was looked for, except any that an order of spins or orbitals brings, so the crystal may be unstable against one.", "The hull is built from a list of measured and predicted phases of these elements, in the same method. Most of those were relaxed by a learned potential and then loosely by DFT, which in a few left the potential's cell as it was.", "In our tests the cohesive energies of 22 transition metals missed by 0.4 eV per atom on average, and a compound carries its elements' errors in proportion.", "The states at the Fermi level are averaged over about 0.1 eV.", "A label such as Ag1 counts that element's sites, in the structure's order.", "The formation energy is relative to hcp Mg and fcc Ag."], "values": {"formation_energy_eV_per_atom": -0.059, "energy_above_hull_meV_per_atom": 28, "cohesive_energy_eV_per_atom": 2.74, "band_gap_eV": 0.0, "states_at_fermi_level_per_eV_per_atom": 0.28, "unenhanced_sommerfeld_coefficient_mJ_per_K2_per_mol_of_atoms": 0.66, "density_g_per_cm3": 8.92, "volume_Å3_per_atom": 17.49, "magnetic_order": "none", "dimensions_of_bonding": 3, "is_polar": true, "nearest_neighbours_Å": {"Ag–Ag": 2.89, "Mg–Ag": 2.89}, "neighbours": {"Mg": "10 Ag (2 at 2.89, 6 at 2.90 and 2 at 2.91 Å) and 2 Mg at 2.98 Å [anticuboctahedron]", "Ag1": "10 Ag at 2.89 to 2.98 Å and 2 Mg at 2.90 Å [anticuboctahedron]", "Ag2": "2 Mg at 2.89 Å and 10 Ag (6 at 2.90, 2 at 2.91 and 2 at 2.98 Å) [anticuboctahedron]", "Ag3": "12 Ag at 2.89 to 2.98 Å [anticuboctahedron]", "Ag4": "8 Ag at 2.89 to 2.98 Å and 4 Mg at 2.90 Å [anticuboctahedron]", "Ag5": "10 Ag at 2.89 to 2.98 Å and 2 Mg at 2.91 Å [anticuboctahedron]"}, "lowest_mixture_of_other_formulas": [{"formula": "Mg3Ag13", "space_group": "P4mm", "share_of_atoms": 0.889, "formation_energy_eV_per_atom": -0.098, "structure_is_by_analogy": true}, {"formula": "Ag", "share_of_atoms": 0.111}], "energy_above_that_mixture_meV_per_atom": 28}, "structure": {"cell": {"a": 4.712, "b": 2.985, "c": 14.919}, "sites": [["Mg", "2a", 0, 0, 0], ["Ag", "2a", 0, 0, 0.3336], ["Ag", "2a", 0, 0, 0.6661], ["Ag", "2b", 0.5, 0, 0.2181], ["Ag", "2b", 0.5, 0, 0.5522], ["Ag", "2b", 0.5, 0, 0.8852]], "relaxed_in": "r²SCAN", "before_relaxation": {"source": "a calculated one from the Alexandria database", "space_group": "Amm2", "cell": {"a": 4.77, "b": 3.018, "c": 15.056}, "sites": [["Mg", "2a", 0, 0, 0], ["Ag", "2a", 0, 0, 0.3338], ["Ag", "2a", 0, 0, 0.665], ["Ag", "2b", 0.5, 0, 0.2179], ["Ag", "2b", 0.5, 0, 0.5514], ["Ag", "2b", 0.5, 0, 0.8854]]}}, "notes_on_the_results": {"notes": ["Another structure of this formula, one from the Materials Project in space group P-62m, lies 21 meV per atom below the crystal. That structure has a formation energy of −0.080 eV per atom and 17.4 Å³ per atom, and is listed with 6 atoms in its primitive cell. On its own mesh of k-points, that structure's gap is zero in r²SCAN.", "No lower state came from starting with parallel spins."]}, "run_times": {"relaxation_and_ground_state": ["The learned potential PET-MAD, first guess at the structure, which DFT may not use (6 atoms): 9 s on 4 vCPUs (Intel Xeon).", "r²SCAN single point, 5 runs (6 atoms): from 18 s (336 k-points, light settings) to 30 s (336 k-points, spin-polarised, light settings) on 4 vCPUs (Intel Xeon), summing to 2.0 min.", "r²SCAN relaxation (6 atoms, 360 k-points, 7 steps): 45 s on 4 vCPUs (Intel Xeon).", "r²SCAN relaxation (6 atoms, 972 k-points, 6 steps): 10 s on 16 vCPUs (AMD EPYC).", "r²SCAN single point with band energies (6 atoms, 400 k-points, bands at 373 k-points): 48 s on 16 vCPUs (Intel Xeon).", "Together these used 27 vCPU-minutes."]}}